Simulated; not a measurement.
{"formula": "BaNpTiO6", "space_group": "P-31c", "property": "relaxed structure and formation energy", "method": {"name": "r²SCAN", "program": "dft", "known_error": "On compounds of Pa to Cm in our tests, with or without rVV10, it missed over 50 measured formation enthalpies by 0.07 to 0.08 eV per atom and 147 volumes by 2.2% on average."}, "notes": ["A learned potential took the relaxation's first steps, and DFT finished it. No distortion of lower symmetry was looked for, except any that an order of spins or orbitals brings, so the crystal may be unstable against one.", "The values with spin–orbit coupling rest on a further run, with no atom moved and the spins started along c. All the others leave it out. With Pa to Cm we haven't tested the coupling's effect on the formation energy against measurement, and it can differ much between functionals and between programs.", "The hull is built from a list of measured and predicted phases of these elements, in the same method. Most of those were relaxed by a learned potential and then loosely by DFT, which in a few left the potential's cell as it was.", "In our tests the cohesive energies of 22 transition metals missed by 0.4 eV per atom on average, and a compound carries its elements' errors in proportion.", "In our tests the cohesive energies of Th to Cm missed by up to 1 eV per atom.", "The formation energy is relative to bcc Ba, α-Np, ω-Ti (lower in r²SCAN than its usual form) and O₂ molecules.", "Our list of phases has no other structure of this formula, so none was compared.", "A partly filled 5f shell has several states in r²SCAN, and a calculation can end in one that is up to 0.1 eV per atom above the lowest, with another gap and another ranking of the magnetic orders.", "The moments on neptunium are the spins alone, without the orbital moment, which opposes the spin and is usually as large or larger. The real moments on neptunium, and their order, may be quite different, or they may vanish.", "Neptunium has no stable isotope, so this crystal is radioactive.", "With spin–orbit coupling a gap in r²SCAN is usually too narrow, so it needn't be nearer the real one than the gap without.", "r²SCAN can choose the wrong magnetic order, or give one to a crystal that really has none."], "caution": "Some of these results are doubtful; see the notes after them.", "structure": {"cell": {"a": 5.432, "c": 11.334}, "sites": [["Ba", "2b", 0, 0, 0], ["Np", "2c", "1/3", "2/3", 0.25], ["Ti", "2d", "2/3", "1/3", 0.25], ["O", "12i", 0.0119, 0.3878, 0.6538]], "relaxed_in": "r²SCAN", "before_relaxation": {"source": "a calculated one from the Alexandria database", "space_group": "P-31c", "cell": {"a": 5.474, "c": 11.477}, "sites": [["Ba", "2b", 0, 0, 0], ["Np", "2c", "1/3", "2/3", 0.25], ["Ti", "2d", "2/3", "1/3", 0.25], ["O", "12i", 0.0111, 0.3874, 0.6541]]}}, "values": {"formation_energy_eV_per_atom": -3.255, "energy_above_hull_meV_per_atom": 44, "cohesive_energy_eV_per_atom": 6.38, "band_gap_eV": 1.87, "gap_is_direct": false, "least_direct_gap_eV": 1.91, "density_g_per_cm3": 5.94, "volume_Å3_per_atom": 16.09, "magnetic_order": "ferromagnetic", "kind_of_order_is_decided_in_this_method": false, "net_moment_μB_per_formula_unit": 1.0, "formation_energy_with_spin_orbit_eV_per_atom": -3.289, "band_gap_with_spin_orbit_eV": 1.65, "dimensions_of_bonding": 3, "is_polar": false, "nearest_neighbours_Å": {"Ti–O": 1.97, "Np–O": 2.06, "Ba–O": 2.71}, "neighbours": {"Ba": "6 O at 2.71 Å [BaO₆ octahedron, angles 83 to 97°]", "Np": "6 O at 2.06 Å [NpO₆ octahedron, angles 76 to 97°]", "Ti": "6 O at 1.97 Å [TiO₆ octahedron, angles 80 to 97°]", "O": "1 Ti at 1.97 Å, 1 Np at 2.06 Å and 1 Ba at 2.71 Å"}, "shortest_distances_of_other_pairs_Å": {"Np–Ti": 3.14}, "lowest_mixture_of_other_formulas": [{"formula": "BaNpO4", "space_group": "Pbcm", "share_of_atoms": 0.667, "formation_energy_eV_per_atom": -3.286, "structure_is_from": "the Materials Project"}, {"formula": "TiO2", "space_group": "I4_1/amd", "share_of_atoms": 0.333, "formation_energy_eV_per_atom": -3.326, "structure_is_from": "the Materials Project"}], "energy_above_that_mixture_meV_per_atom": 44}, "notes_on_the_results": {"notes": ["Another state ties with parallel spins, which are shown by convention.", "The lowest orders that were compared lie within 1 meV per magnetic atom of each other, so in this method the crystal would order only below about 10 K, if at all, unless other pairs of spins couple more strongly.", "Through its 6 O, Ba shares corners with 6 Np and 6 Ti. Through its 6 O, Np shares edges with 3 Ti, and corners with 6 Ba. Through its 6 O, Ti shares edges with 3 Np, and corners with 6 Ba.", "The TiO₂ in the mixture lies 14 meV per atom below its usual form, which is in space group P4_2/mnm (COD 9001681).", "The magnetic order is undecided, since the lowest states are too close to rank with confidence.", "The gap depends on the order: in r²SCAN and on the same k-points, another state, with opposed spins and no net moment, has a gap that is 0.07 eV wider.", "The band gap is indirect, from Γ to M. Both edges of the gap belong to the majority spin. The least direct gap within one spin lies at M. r²SCAN puts the filled 5f levels of neptunium too high and the empty ones too low, so the real gap may be much wider than r²SCAN's, as it was by 1.5 to 2 eV in our tests of three dioxides."]}, "run_times": {"relaxation_and_ground_state": ["The learned potential PET-OMat, first guess at the structure, which DFT may not use (18 atoms): 16 s on 4 vCPUs (AMD EPYC).", "r²SCAN single point, 4 runs (18 atoms): from 5 s (32 k-points, light settings) to 38 s (48 k-points, spin-polarised) on 4 vCPUs, summing to 66 s.", "r²SCAN single point, 13 runs (spin-polarised): from 6 s to 57 s (both of those: 36 atoms, 16 k-points, light settings) on 16 vCPUs, summing to 6.0 min.", "r²SCAN relaxation (18 atoms, 48 k-points, spin-polarised, 6 steps): 44 s on 16 vCPUs (Intel Xeon).", "r²SCAN single point with band energies, 2 runs (18 atoms, 192 k-points, spin-polarised): 33 s (bands at 10 k-points) and 37 s (bands at 36 k-points) on 16 vCPUs (Intel Xeon).", "r²SCAN single point with band energies (18 atoms, 32 k-points, bands at 12 k-points, spin-polarised): 43 s on 4 vCPUs (Intel Xeon).", "r²SCAN+SOC single point with band energies, 2 runs (18 atoms, 32 k-points): 74 s (bands at 12 k-points) and 3.1 min (with a search for the band edges over many further k-points) on 16 vCPUs (Intel Xeon).", "Together these used 3.4 vCPU-hours."]}}